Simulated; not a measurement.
{"formula": "C9H3DyO6", "space_group": "P4_322", "property": "band gap under pressure", "method": {"name": "r²SCAN+rVV10, from cells of slightly less and more volume with the shape and atoms relaxed, at 0 K", "program": "our DFT code", "known_error": "In our tests of r²SCAN on nine mostly stiff crystals without moments, the gap's dE/d ln V was on average 1.0 eV from the measured one and its dE/dP 7 meV per GPa, though a soft crystal's error per GPa can be many times that; none of those tests used our PAW files with 4f in the core."}, "notes": ["The remaining notes are on the crystal's structure and ground state.", "Dy is calculated as trivalent, with its 4f electrons held in the core, so their moment and levels are left out. Its PAW file is pslibrary's, regenerated with an added f projector that was set by agreement with VASP.", "The gap in r²SCAN+rVV10 is usually too narrow, but the 4f levels that are left out, above all Pr's and Tb's, can really lie inside a wide gap, and make the real one narrower still."], "caution": "Some of these results are doubtful; see the notes after them.", "values": {"gap_slope_with_pressure_meV_per_GPa": null, "gap_slope_with_log_volume_eV": null, "least_direct_gap_slope_with_log_volume_eV": null, "hydrostatic_bulk_modulus_GPa": 25.7}, "structure": {"cell": {"a": 10.287, "c": 13.755}, "sites": [["Dy", "4c", 0.1214, 0.1214, 0.625], ["H", "4a", 0, 0.1127, 0], ["H", "8d", 0.0715, 0.4733, 0.8536], ["C", "4a", 0, 0.2177, 0], ["C", "4a", 0, 0.4872, 0], ["C", "4a", 0, 0.6323, 0], ["C", "8d", 0.0381, 0.2847, 0.917], ["C", "8d", 0.0402, 0.4201, 0.9174], ["C", "8d", 0.0728, 0.2105, 0.8282], ["O", "8d", 0.0826, 0.2688, 0.7482], ["O", "8d", 0.0864, 0.3117, 0.5494], ["O", "8d", 0.0883, 0.0888, 0.4155]], "relaxed_in": "r²SCAN+rVV10", "starting_structure": "a measured one from the Crystallography Open Database"}, "ground_state": {"method": "r²SCAN+rVV10", "program": "our DFT code", "energy_above_hull_meV_per_atom": 190, "band_gap_eV": 3.97, "magnetic_order_without_4f_moments": "none"}, "notes_on_the_results": {"notes": ["With 2% less and more volume (steps of 0.02 in ln V), and the shape and atoms relaxed, the pressure changes by +0.50 and −0.53 GPa, which is a bulk modulus of 25.7 GPa. Each 1% of volume changes a by 0.24% and c by 0.51%.", "The r²SCAN+rVV10 gap changes by −21 meV when squeezed and by −22 meV when stretched. Those make no single slope. The squeezed side alone gives a dE/d ln V of 1.05 eV and the stretched side −1.11, and neither counts as a result.", "The least direct gap changes by +2 meV when squeezed and by −26 meV when stretched. Those make no single slope. The squeezed side alone gives a dE/d ln V of −0.09 eV and the stretched side −1.28, and neither counts as a result.", "Its elastic constants didn't settle whether the structure is mechanically stable, and these results are for it with its symmetry kept."]}, "run_times": {"this_property": ["Our DFT code, r²SCAN+rVV10 relaxation in a fixed cell, 5 runs (76 atoms, 36 k-points): from 92 s (3 steps) to 4.9 min (6 steps) on 16 vCPUs (Intel Xeon), summing to 16 min.", "Our DFT code, r²SCAN+rVV10 single point with band energies, 3 runs (76 atoms, 8 k-points): from 57 s to 2.4 min (both of those: bands at 41 k-points) on 16 vCPUs, summing to 4.9 min.", "Together these used 5.5 vCPU-hours."]}}